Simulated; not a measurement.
{"formula": "C8H16Ag2N8Pt", "space_group": "P-1", "property": "refractive index and optical absorption", "method": {"name": "r²SCAN+rVV10 by independent particles, moved to HSE06's gap, without excitons, local fields, phonons or spin–orbit coupling", "program": "dft", "known_error": "In our tests on three crystals of molecules or rare-gas atoms the refractive index was 6 to 9% too high, partly because their relaxed cells are denser than the measured ones."}, "notes": ["If p, d or f levels of Pt form a band edge, spin–orbit coupling mixes them, which can shrink the spread between polarisations.", "The onsets rest on HSE06's gap, which is too narrow in such crystals, and leave out excitons, which lower a real edge and so take back much of that error, or reverse it. In our two tests, that gap lay 0.3 and 0.4 eV above the measured edge of absorption.", "The remaining notes are on the crystal's structure and ground state.", "In a crystal of molecules, the gap in r²SCAN+rVV10 was typically 35 to 45% narrower than by G₀W₀ in our tests.", "With spin–orbit coupling a gap in r²SCAN+rVV10 is usually too narrow, so it needn't be nearer the real one than the gap without."], "caution": "Some of these results are doubtful; see the notes after them.", "values": {"refractive_index_at_long_wavelengths": 1.79, "electronic_permittivity": 3.22, "refractive_index_at_589_nm": 1.85, "refractive_index_at_589_nm_by_polarisation": {"at 34° from c": 1.75, "at 31° from b": 1.81, "at 13° from a": 1.98}, "birefringence_at_long_wavelengths": 0.165, "birefringence_at_589_nm": 0.226, "abbe_number": 18, "onset_of_direct_absorption_at_1_per_μm_eV": 3.54, "onset_above_band_gap_eV": 0.04, "onset_of_direct_absorption_at_10_per_μm_eV": 3.56, "direct_absorption_at_589_nm_per_μm": 0, "efficiency_of_an_ideal_solar_cell_0.5_μm_thick_by_direct_absorption_percent": 1.1}, "structure": {"cell": {"a": 6.264, "b": 6.914, "c": 8.803, "alpha": 88.63, "beta": 78.92, "gamma": 73.83}, "sites": [["Ag", "1a", 0, 0, 0], ["Ag", "1g", 0, 0.5, 0.5], ["Pt", "1d", 0.5, 0, 0], ["C", "2i", 0.093, 0.7192, 0.0879], ["C", "2i", 0.1599, 0.6632, 0.6053], ["C", "2i", 0.345, 0.9906, 0.3304], ["C", "2i", 0.4549, 0.1937, 0.7051], ["N", "2i", 0.1609, 0.561, 0.1375], ["N", "2i", 0.2503, 0.7506, 0.6709], ["N", "2i", 0.3864, 0.1414, 0.2142], ["N", "2i", 0.4274, 0.2543, 0.8705], ["H", "2i", 0.1883, 0.9564, 0.3203], ["H", "2i", 0.2471, 0.2619, 0.2166], ["H", "2i", 0.2687, 0.3468, 0.9095], ["H", "2i", 0.2996, 0.1583, 0.6924], ["H", "2i", 0.3242, 0.0503, 0.4476], ["H", "2i", 0.4616, 0.6648, 0.1204], ["H", "2i", 0.4775, 0.3169, 0.6301], ["H", "2i", 0.5118, 0.1969, 0.2411]], "relaxed_in": "r²SCAN+rVV10", "starting_structure": "a measured one from the Crystallography Open Database"}, "ground_state": {"method": "r²SCAN+rVV10", "program": "dft", "energy_above_hull_meV_per_atom": 204, "magnetic_order": "none"}, "notes_on_the_results": {"notes": ["Every transition is moved up by 0.88 eV, which makes the least direct gap 3.54 eV, as in HSE06. The band gap in HSE06 is 3.50 eV, and without phonons nothing is absorbed between the two.", "The transition across r²SCAN+rVV10's least direct gap, at Γ, is allowed: its Kane energy 2|p|²/m is 2.96 eV, as a mean over polarisations.", "Some polarisation reaches 1 per μm at 3.54 eV, and at 5.30 eV all of them do, a spread of 1.75 eV. The first polarisation lies at 3° from a and the last at 48° from b, 77° apart.", "Up to 11 eV, the mean ε₂, smoothed by 0.1 eV, has peaks of 2.4 at 3.7 eV, 1.4 at 6.2 eV, 3.9 at 7.3 eV and 2.9 at 9.8 eV.", "Spin–orbit coupling, which is left out, narrows the least direct gap by 0.12 eV, and may move the onsets by as much."]}, "run_times": {"this_property": ["HSE06 single point with band energies (35 atoms, 32 k-points, bands at 3 k-points): 17 s on 16 vCPUs (AMD EPYC).", "r²SCAN+rVV10 single point with independent-particle optics (35 atoms, 60 k-points, 164 bands, k·p interpolation between the k-points): 52 s on 16 vCPUs (Intel Xeon).", "r²SCAN+rVV10 single point with independent-particle optics (35 atoms, 60 k-points, 1 k-point for the optics, 55 empty bands): 13 s on 16 vCPUs (AMD EPYC).", "Together these used 22 vCPU-minutes."]}}